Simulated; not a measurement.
{"formula": "ThPuBr6", "space_group": "R-3", "property": "effective masses", "method": {"name": "r²SCAN+rVV10 without spin–orbit coupling or phonons, as the bare bands' conductivity masses, averaged over each edge's carriers at 300 K", "program": "The DFT code and BoltzTraP2 26.3.1"}, "notes": ["A carrier's mass is the harmonic mean over directions.", "The distance to the next band is the least at one k-point, among the states within 0.1 eV of the edge.", "A density-of-states mass is that of one band with both spins which would hold as many carriers.", "The moments are held in their order, which a real crystal may have lost at 300 K. Another order, even of nearly the same energy, can halve or double a heavy mass.", "In reality an actinide's 5f bands are much changed by spin–orbit coupling and by correlation, which are left out, so the figures for any edge that is made of them are only a rough guide.", "Coordinates of k are in the reciprocal axes of the conventional cell.", "The remaining notes are on the crystal's structure and ground state.", "A partly filled 5f shell has several states in r²SCAN, and a calculation can end in one that is up to 0.1 eV per atom above the lowest, with another gap and another ranking of the magnetic orders.", "r²SCAN puts the filled 5f levels of plutonium too high and the empty ones too low, so the real gap may be much wider than r²SCAN's, as it was by 1.5 to 2 eV in our tests of three dioxides.", "The ground state's two gaps alone don't show whether spin–orbit coupling has inverted the bands.", "With spin–orbit coupling a gap in r²SCAN+rVV10 is usually too narrow, unless the bands are inverted, so it needn't be nearer the real one than the gap without.", "r²SCAN+rVV10 can choose the wrong magnetic order, or give one to a crystal that really has none."], "caution": "Some of these results are doubtful; see the notes after them.", "values": {"electron_mass_mₑ": 16, "electron_masses_by_direction_mₑ": {"in the ab plane": 16, "along c": 15}, "electron_density_of_states_mass_mₑ": 8.8, "effective_density_of_conduction_states_at_300_K_per_cm3": 6.5e+20, "conduction_bottom_at": "zone-boundary point k = (0.5, 0, 0.5)", "distance_to_the_next_conduction_band_of_its_spin_eV": 0.01, "distance_to_the_conduction_bottom_of_the_other_spin_eV": 0.14, "hole_mass_mₑ": 26, "hole_masses_by_direction_mₑ": {"in the ab plane": 34, "along c": 17}, "hole_density_of_states_mass_mₑ": 15, "effective_density_of_valence_states_at_300_K_per_cm3": 1.5e+21, "valence_top_at": "zone-boundary point k = (0, 0.5, 1)", "distance_to_the_next_valence_band_of_its_spin_eV": 0.0, "distance_to_the_valence_top_of_the_other_spin_eV": "over 3"}, "structure": {"cell": {"a": 7.057, "c": 19.738}, "sites": [["Th", "3a", 0, 0, 0], ["Pu", "3b", 0, 0, 0.5], ["Br", "18f", -0.0227, 0.3205, 0.0824]], "relaxed_in": "r²SCAN+rVV10", "starting_structure": "a calculated one from the Alexandria database"}, "ground_state": {"method": "r²SCAN+rVV10", "program": "dft", "energy_above_hull_meV_per_atom": 73, "magnetic_order": "ferromagnetic"}, "notes_on_the_results": {"notes": ["Spin–orbit coupling, which is left out, takes much of r²SCAN+rVV10's gap, so the real masses may be far from these, and even several times lighter.", "Holes, whose edge lies at the zone-boundary point k = (0, 0.5, 1): 33.5 mₑ in the ab plane and 17.3 along c, with a harmonic mean of 25.5. Their density-of-states mass, that of one band with both spins which would hold as many carriers as all their valleys do, is 15.4 mₑ. At the edge's own wavevector, the next band of its spin lies 0.06 eV lower. Among the states within 0.1 eV of the edge, that vertical distance falls to zero. The other spin's edge lies about 4.07 eV lower.", "HSE06 puts the conduction bottom at zone-boundary point k = (0, 0.5, 1), so the electrons' masses may differ from these.", "The gap of these bands, 0.41 eV, is well under HSE06's, 1.30, so their edges may be other states than the real ones, or have other shapes.", "A check of the slopes at some points suggests that the interpolation makes the holes about 8% too heavy.", "The remaining notes are on the crystal's structure and ground state.", "The ground state's moments on plutonium are the spins alone, without the orbital moments that spin–orbit coupling brings. The real moments on plutonium, and their order, may be quite different, or they may vanish."], "on_the_method": {"known_error": "We have no test on magnets or on bands as narrow as its electrons' and holes', whose masses depend strongly on the functional, and whose real carriers often hop as small polarons."}}, "run_times": {"this_property": ["r²SCAN+rVV10 single point with band energies, 4 runs (8 atoms, 200 k-points, spin-polarised): from 82 s (bands at 40 k-points) to 2.2 min (bands at 320 k-points) on 16 vCPUs (Intel Xeon), summing to 6.8 min.", "BoltzTraP2, band interpolation and Boltzmann transport (8 atoms, 21 bands, 107 irreducible k-points): 5 s on 4 vCPUs (AMD EPYC).", "Together these used 1.8 vCPU-hours."]}}